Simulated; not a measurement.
{"formula": "V2MoSiO6", "space_group": "P1", "property": "lattice thermal conductivity", "of": {"temperature_K": 600}, "method": {"name": "the phonons' Boltzmann equation with three-phonon, four-phonon and isotope scattering but none by spins, and wave-like tunnelling between branches, on forces from r²SCAN+U", "program": "Our DFT code, phono3py 4.13 and FourPhonon 1.3, with our own scripts for the force constants", "known_error": "In our test of r²SCAN near 300 K on 44 crystals that are bonded in three dimensions, it lay typically 13% above single crystals' measured values and 50% above polycrystals', and one in ten was off by a factor of 2. None of those was a metal or a magnet, or held hydrogen."}, "notes": ["The crystal is taken as perfectly ordered, and any mixing of its elements on one kind of site, as in a solid solution, would usually lower the conductivity, and greatly if their masses differ widely.", "The conductivity is a mean over directions, for the perfect lattice as it is at 0 K, whether or not that survives to this temperature.", "The force constants were fitted to the forces in 296 randomly displaced supercells, with Born charges found by perturbation theory in our DFT code with PBEsol+U, on the crystal as relaxed in that, with a U of 4.38 eV on Mo and 2.4 eV on V.", "The forces are those of the ferrimagnetic state that was calculated, at 0 K. Heat that the spins carry is left out, and so is their scattering of phonons. That scattering would lower the lattice's part, above all where the spins are disordered. In our test at 300 K, MnF₂, MnO and MnTe, and NiO and Fe₂O₃ with a U, came out at 0.7 to 1.4 times their measured conductivities, but Cr₂O₃ at 3.4 times.", "The strongest bonds set the cubic forces' share, which says little of a loosely held atom.", "The carriers' medians are weighted by the heat that each mode carries, and that of the free path needn't be the product of the other two. These medians follow whichever modes still carry the heat, so more scattering can raise them.", "Branches are counted from the lowest at each wavevector.", "The phonons' mesh has 1,089 wavevectors, and a listed mode's share of the heat is that of all its equivalent wavevectors together. The modes nearest Γ also stand for the longer waves that the mesh misses, so their shares, and those of the lowest frequencies, depend on the mesh.", "Tunnelling between branches is in the conductivity, and is left out of the shares of the heat and of the medians.", "An element's sites are numbered in the order in which the structure lists them.", "The heat capacity and the diffusivity too are the vibrations' alone.", "Wavevectors q are in the reciprocal axes of the conventional cell.", "The remaining notes are on the crystal's structure and ground state.", "In r²SCAN+U, our DFT code puts Mo₂O₃, of which our lists have no measured sample, 0.2 eV per Mo below a mixture of Mo and MoO₂, with the metal at its fitted energy. VASP, whose U acts on other orbitals, puts it 0.1 eV above. So the energy of a reaction in which trivalent Mo changes its valence is unsure by a few tenths of an eV per Mo, which can bear on the energy above the hull.", "The gap in r²SCAN+U may be too narrow, but a U on Mo or W can also open a gap in a crystal that is really a metal.", "r²SCAN+U can choose the wrong magnetic order, or give one to a crystal that really has none."], "caution": "The crystal's structure or ground state is in some doubt; see the notes after the results.", "structure": {"cell": {"a": 4.942, "b": 4.96, "c": 5.446, "alpha": 90.57, "beta": 116.69, "gamma": 118.88}, "sites": [["V", "1a", 0, 0, 0], ["V", "1a", 0.0035, 0.5105, 0.5127], ["Mo", "1a", 0.3901, 0.6945, 0.0889], ["Si", "1a", 0.3893, 0.1927, 0.5858], ["O", "1a", 0.2149, 0.3947, 0.3304], ["O", "1a", 0.2258, 0.286, 0.7771], ["O", "1a", 0.4897, 0.9409, 0.7787], ["O", "1a", 0.5035, 0.1057, 0.3319], ["O", "1a", 0.8311, 0.5415, 0.7751], ["O", "1a", 0.9332, 0.8231, 0.3318]], "relaxed_in": "r²SCAN+U (U = 1 eV on V and 2.7 eV on Mo)", "starting_structure": "a calculated one from the Alexandria database"}, "values": {"conductivity_W_per_m_K": 6.0, "conductivity_by_axis_W_per_m_K": {"a": 5.5, "b": 5.6, "c": 6.5}, "principal_conductivities_W_per_m_K": [5.5, 5.6, 6.8], "isotopically_pure_conductivity_W_per_m_K": 6.0, "conductivity_in_100_nm_grains_W_per_m_K": 4.4, "conductivity_by_axis_within_one_100_nm_grain_W_per_m_K": {"a": 4.1, "b": 4.2, "c": 4.7}, "frequency_below_which_heat_is_carried_in_100_nm_grains_cm-1": {"50%": 110, "90%": 208}, "percent_of_heat_by_the_lowest_three_branches_in_100_nm_grains": 87, "lattice_thermal_diffusivity_mm2_per_s": 1.6, "isochoric_heat_capacity_MJ_per_m3_K": 3.76, "heat_carriers": {"median_free_path_nm": 23, "median_speed_km_per_s": 4.6, "median_lifetime_ps": 4.6, "percent_of_heat_capacity_that_carries_half_the_heat": 0.54}, "frequency_below_which_heat_is_carried_cm-1": {"50%": 91, "90%": 178}, "percent_of_heat_by_frequency_cm-1": {"0 to 50": 17, "50 to 75": 26, "75 to 100": 14, "100 to 125": 15, "125 to 150": 12, "150 to 175": 6, "175 to 200": 3, "200 to 225": 2, "225 to 250": 2, "over 250": 4}, "percent_of_heat_by_branch": {"1": 26, "2": 31, "3": 34, "4": 1, "5": 1, "6": 1, "7 to 30": 6}, "modes_that_carry_the_most_heat": [{"branch": 3, "at": "q = (0, 0, 1/9)", "equivalent_wavevectors": 2, "frequency_cm-1": 64, "speed_km_per_s": 7.7, "lifetime_ps": 27, "percent_of_heat": 4.2}, {"branch": 3, "at": "q = (0, 1/11, 0)", "equivalent_wavevectors": 2, "frequency_cm-1": 59, "speed_km_per_s": 8.1, "lifetime_ps": 20, "percent_of_heat": 3.2}, {"branch": 3, "at": "q = (1/11, −1/11, 0)", "equivalent_wavevectors": 2, "frequency_cm-1": 58, "speed_km_per_s": 7.8, "lifetime_ps": 21, "percent_of_heat": 3.1}, {"branch": 3, "at": "q = (1/11, 0, −1/9)", "equivalent_wavevectors": 2, "frequency_cm-1": 65, "speed_km_per_s": 8.2, "lifetime_ps": 16, "percent_of_heat": 2.7}, {"branch": 2, "at": "q = (1/11, 0, 0)", "equivalent_wavevectors": 2, "frequency_cm-1": 35, "speed_km_per_s": 4.5, "lifetime_ps": 37, "percent_of_heat": 1.7}, {"branch": 2, "at": "q = (0, 1/11, −1/9)", "equivalent_wavevectors": 2, "frequency_cm-1": 38, "speed_km_per_s": 4.4, "lifetime_ps": 29, "percent_of_heat": 1.3}, {"branch": 1, "at": "q = (1/11, 0, 0)", "equivalent_wavevectors": 2, "frequency_cm-1": 31, "speed_km_per_s": 4.8, "lifetime_ps": 22, "percent_of_heat": 1.2}, {"branch": 2, "at": "q = (0, 1/11, 0)", "equivalent_wavevectors": 2, "frequency_cm-1": 37, "speed_km_per_s": 5.4, "lifetime_ps": 17, "percent_of_heat": 1.2}], "heat_capacity_weighted_anharmonic_linewidth_percent_of_frequency": 3.1, "cubic_forces_at_classical_thermal_displacements_percent_of_harmonic": 20, "four_phonon_percent_of_heat_carrying_phonons_scattering": 4, "tunnelling_percent_of_conductivity": 9}, "ground_state": {"method": "r²SCAN+U", "program": "our DFT code", "energy_above_hull_meV_per_atom": 107, "magnetic_order": "ferrimagnetic"}, "notes_on_the_results": {"notes": ["The direction of the lowest principal value lies 8° from a.", "The conductivity would be 4% higher without four-phonon scattering, and unchanged in the relaxation-time approximation.", "Our own correction for the longest sound waves, which phono3py's mesh samples poorly, gives 14% of the conductivity.", "The grains' walls are taken to scatter every phonon. The conductivity in grains includes 0.52 W/(m K) of tunnelling, which was calculated again with the walls' scattering added to the modes' widths. The values by axis within one grain include tunnelling.", "Tunnelling isn't calculated again for the mean values without four-phonon scattering and with one isotope of each element, but is held at 0.51 W/(m K).", "By the fitted force constants, the lowest optical mode at Γ is 214 cm⁻¹, with 44% of its kinetic energy on V (33% on V1 and 11% on V2), 43% on Mo and 12% on O; and the lowest mode of the waves that double the cell, at q = (0, 1/2, 1/2), is 125 cm⁻¹, with 40% of its kinetic energy on V (22% on V2 and 18% on V1), 33% on Mo and 23% on O. A mode can be low because its atoms are heavy, so these shares needn't show which atom is held most loosely.", "A separate calculation of its harmonic spectrum, by frozen waves, found no imaginary mode at its own wavevectors.", "The remaining notes are on the crystal's structure and ground state.", "The lowest calculated mixture of competing phases rests on the fitted energy of Mo, with which that metal's compounds are usually off by 0.1 eV for each of its atoms, and seldom by over 0.3. Alloys and other metal-rich compounds of Mo are left out in r²SCAN+U, and one of them might lower the mixture."]}, "run_times": {"this_property": ["Drawing of randomly displaced supercells: 2 s on 4 vCPUs (AMD EPYC).", "Our DFT code, r²SCAN+U single point, 300 runs (spin-polarised): from 15 s (30 atoms, 18 k-points) to 2.3 min (40 atoms, 12 k-points) on 16 vCPUs (AMD EPYC), summing to 3.0 h.", "Our DFT code, PBEsol+U single point, 4 runs (10 atoms, spin-polarised): from 8 s (60 k-points, light settings) to 16 s (80 k-points) on 4 vCPUs (AMD EPYC), summing to 48 s.", "Our DFT code, PBEsol+U single point (10 atoms, 480 k-points, spin-polarised): 21 s on 16 vCPUs (AMD EPYC).", "Our DFT code, PBEsol+U search for the lowest filling of the orbitals, 2 runs (10 atoms, 3×3×3 k-mesh, spin-polarised, light settings): 9 to 31 s each on 4 vCPUs (AMD EPYC).", "Our DFT code, PBEsol+U relaxation, 2 runs (10 atoms, spin-polarised): 15 s (448 k-points, 2 steps) and 39 s (210 k-points, 9 steps) on 16 vCPUs (AMD EPYC).", "Our DFT code, PBEsol+U single point with band energies, 3 runs (10 atoms, 448 k-points, spin-polarised): from 16 s (bands at 15 k-points) to 38 s (bands at 658 k-points) on 16 vCPUs (AMD EPYC), summing to 71 s.", "Our DFT code, PBEsol+U DFPT permittivity and Born charges with their ground state (10 atoms, 240 k-points, further k-points of its own for the field's response, spin-polarised): 1.8 min on 16 vCPUs (AMD EPYC).", "phono3py and FourPhonon, phonon Boltzmann transport with three-phonon scattering and randomly sampled four-phonon processes, after a fit of force constants to given forces (10 atoms, 1,089 three-phonon q-points): 20 min on 16 vCPUs (AMD EPYC).", "Together these used 54 vCPU-hours."]}}